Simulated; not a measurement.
{"formula": "NiC4O4·4H2O", "space_group": "C2/c", "property": "magnetic ground state among collinear orders", "method": {"name": "r²SCAN+U+rVV10 (U = 2.4 eV on Ni)", "program": "dft", "known_error": "On oxides and halides with a U in our tests, it told rightly whether a magnet has a net moment or is an antiferromagnet in 158 of 184, missed measured ordered moments by 0.3 μB on average, and gave an order to 10 of 11 that really have none. Its competing phases and elements may have used one too. Put on one zero, their energies agreed within 0.13 meV per atom in nine of ten, but about one magnetic run in fifty ended in another state."}, "notes": ["The moments are spins alone, and a site's is that within a sphere whose radius is about 0.4 of its atom's shortest bond.", "In our tests on oxides of divalent Mn or Ni, the gap in r²SCAN with a U was mostly too narrow, by up to 1.8 eV."], "caution": "Some of these results are doubtful; see the notes after them.", "values": {"magnetic_order": "antiferromagnetic", "kind_of_order_is_decided_in_this_method": false, "net_moment_μB_per_formula_unit": 0.0, "site_moments_μB": {"Ni": [1.74, -1.74]}, "list_of_orders": [{"order": "spins opposed in all of the Ni–Ni pairs at 5.03 Å, all at 5.83 Å, none at 6.56 Å and none at 7.41 Å", "energy_meV_per_magnetic_atom": -0.3}, {"order": "the ground state's order (spins opposed in all of the Ni–Ni pairs at 5.03 Å, all at 5.83 Å, none at 6.56 Å and all at 7.41 Å)", "energy_meV_per_magnetic_atom": -0.3}, {"order": "spins opposed in none of the Ni–Ni pairs at 5.03 Å, all at 5.83 Å, all at 6.56 Å and half at 7.41 Å", "energy_meV_per_magnetic_atom": -0.2}, {"order": "spins opposed in half of the Ni–Ni pairs at 5.03 Å, half at 5.83 Å, all at 6.56 Å and half at 7.41 Å", "energy_meV_per_magnetic_atom": -0.2}, {"order": "parallel spins", "energy_meV_per_magnetic_atom": 0}]}, "structure": {"cell": {"a": 8.693, "b": 13.301, "c": 6.556, "beta": 98.76}, "sites": [["Ni", "4c", 0.25, 0.25, 0], ["H", "8f", 0.0992, 0.2491, 0.616], ["H", "8f", 0.138, 0.1273, 0.2426], ["H", "8f", 0.1477, 0.0664, 0.0445], ["H", "8f", 0.2054, 0.1525, 0.6265], ["C", "8f", 0.0259, 0.4242, 0.9954], ["C", "8f", 0.1169, 0.4824, 0.5043], ["O", "8f", 0.0513, 0.3318, 0.9892], ["O", "8f", 0.1182, 0.133, 0.0932], ["O", "8f", 0.1888, 0.2156, 0.6962], ["O", "8f", 0.2572, 0.4598, 0.508]], "relaxed_in": "r²SCAN+U+rVV10 (U = 2.4 eV on Ni)", "starting_structure": "a measured one from the Crystallography Open Database"}, "ground_state": {"method": "r²SCAN+U+rVV10", "program": "dft", "energy_above_hull_meV_per_atom": 147}, "notes_on_the_results": {"notes": ["By their coarse meshes of k-points, the list's energies can be several meV off.", "The lowest orders that were compared lie within 1 meV per magnetic atom of each other, so in this method the crystal would order only below about 10 K, if at all, unless other pairs of spins couple more strongly.", "The magnetic order is undecided, since the lowest states are too close to rank with confidence. One of them has a net moment of 2.0 μB per formula unit, and the values are for another. Spins are opposed in all of the Ni–Ni pairs at 5.03 Å and in all at 5.83 Å. The spins form alternating (110) layers, 3.6 Å apart.", "This is the lowest state found from nine collinear starts. The list's distances and energies, per Ni, are from rougher runs with fewer k-points, on the structure relaxed from parallel spins. With the full k-points, and relaxed only where that promised a gain, this state lies 0.3 meV per Ni below parallel spins. Relaxing this order promised next to no gain, so its structure is the one to which the parallel start relaxed. The order that is lowest in the list has no final run to set against this one, so the pattern of the opposed spins is in doubt. The list leaves out further states, from −0.2 up."]}}